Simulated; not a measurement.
{"material": "amorphous SiO₂/largely crystalline HfO₂ with an oxide layer of 75% Li and 25% Pb", "family": "dipole layers between amorphous silica and largely crystalline hafnia", "design": {"dopant": "Li", "codopant": "Pb", "share": 25}, "added_cations_1e14_per_cm2": {"Li": 5.44, "Pb": 1.81}, "method": "Learned potentials made this structure. NEP89 quenched the two films, and PET-MAD relaxed them, and then, with every mass set to 25 u, melted the middle of the stack at 5000 K, held it at 3200 K for 4.5 ps, cooled it to 1400 K in 9 ps and then to 100 K, and relaxed it. r²SCAN at 500 eV (PAW, Γ point, dipole correction) then relaxed it for up to 12 steps, towards 0.12 eV/Å. Atoms tagged 0 stayed where the potentials put them, and those tagged 2 moved as one body. The undoped stacks' and crystalline oxides' values were calculated beforehand in the DFT code, with the same PAW files. A threshold shift is the vacuum step of a blank, which is the same stack with a layer of HfO₂, less this stack's.", "check_against_measurements": "This method missed its check: for six elements, differences between mean shifts were 0.32 V off, where 0.25 was allowed and predicting no change gives 0.44. That supports a large change's direction, and not its size. The other quantities are unchecked. No measured shift was compared for Li. No measured shift was compared for Pb.", "limits": "There is no silicon channel, gate metal or fixed charge, and the layer was put at the interface by hand. The potentials have no explicit long-range electrostatics. PET-MAD's energies favour large dipoles more than r²SCAN's do, so it probably exaggerates differences between layers. The slab's free faces can set its gap. The melt's height is fixed by an assumed volume for each oxide, which the added thickness mostly repeats.", "note": "This is one small glass. Its step scatters from glass to glass by 0.6 to 1.2 V, depending on the layer, so only the mean of many is a prediction. A state's shares are as the DFT code divides it among the atoms, and another division would give other shares.", "zero_of_the_shifts": "The blank only adds HfO₂ to HfO₂, which should shift nothing, yet its vacuum step lies 0.26 ± 0.05 V from that of the stack with no layer, for an unknown cause. So the zero of these shifts is unsure by about that much, and those from the blank were mostly more negative than the measured ones.", "threshold_shift_of_all_cells_V": {"mean": -0.996, "standard_error": 0.079, "cells": 126, "mean_from_the_stack_with_no_layer": -0.726}, "r2SCAN": {"vacuum_step_hafnia_less_silica_eV": 0.573, "slab_gap_eV": 3.587, "highest_filled_state_shares": {"O": 0.76, "Si": 0.01, "Hf": 0.04, "Li": 0.01, "Pb": 0.18}, "lowest_empty_state_shares": {"O": 0.66, "Si": 0.3, "Hf": 0.01, "Li": 0.03, "Pb": 0.0}, "threshold_shift_V": -1.968, "largest_force_left_eV_per_angstrom": 0.093, "dopants": {"Li": {"effective_coordination_number": 3.21, "oxygen_bond_angstrom": 1.992, "share_of_its_oxygens_on_Si": 0.62, "share_of_its_oxygens_on_Hf": 0.67}, "Pb": {"effective_coordination_number": 4.66, "oxygen_bond_angstrom": 2.464, "share_of_its_oxygens_on_Si": 0.1, "share_of_its_oxygens_on_Hf": 0.9}}, "Si_O_Si_bridges": 43, "oxygens_on_one_Si": 10, "O_O_bonds": 0}, "structure_from_the_learned_potentials": {"cell_angstrom": [10.5, 10.5, 28.0], "elements": "O O Si O Si O O O O O Si Si O O O O O O O Si O O Si O O O O O Si O O O O Si O Si O Si O O Si O O O Si O O O Si O Si Si Si Si Si O O O O O O O O O Si Si Si Si O Si O Si O O O Hf O O O O O O O Hf Hf O O O O O Hf Hf O O O O O O Hf Hf O O Hf O Hf O O Hf Hf O Hf Hf O O Hf O Hf O O Hf O O O O O O Hf O Hf O O Hf O O O Hf O Hf Hf O O Hf Hf O Li Li Li O Pb O Li Pb O O Li O Li", "tags": "1110110010000111110001001100101010111010100110110100000000110000011111112122121211122221112122111121111112211221122212222121222211221112112221121111111111111", "positions_angstrom": [[0.576, 2.983, 12.128], [9.985, 4.393, 9.176], [2.349, 0.329, 9.528], [2.556, 7.418, 8.777], [1.185, 1.414, 12.053], [4.425, 8.411, 14.437], [2.048, 0.667, 7.95], [3.734, 3.728, 6.017], [1.482, 9.515, 9.946], [0.396, 8.59, 7.733], [4.088, 7.032, 8.427], [5.14, 9.681, 6.898], [4.251, 5.845, 7.34], [2.013, 8.401, 13.128], [2.434, 1.395, 13.08], [10.475, 8.854, 14.632], [0.15, 7.194, 9.847], [9.974, 5.237, 11.576], [7.866, 5.01, 7.628], [4.957, 4.532, 6.701], [5.914, 10.472, 8.1], [8.291, 0.009, 9.332], [1.022, 4.642, 8.591], [4.654, 8.32, 7.637], [7.152, 1.739, 10.919], [6.208, 9.185, 10.286], [7.579, 8.41, 7.929], [7.849, 2.363, 8.367], [0.487, 8.967, 13.102], [9.134, 9.117, 5.856], [0.39, 0.006, 12.449], [1.551, 3.405, 7.679], [7.01, 4.534, 9.893], [1.189, 8.236, 9.081], [5.254, 0.488, 12.104], [9.654, 6.794, 11.119], [1.284, 2.805, 14.945], [7.139, 3.821, 8.447], [3.848, 1.945, 15.179], [9.204, 5.132, 5.485], [10.45, 3.802, 10.728], [6.347, 9.361, 5.823], [3.873, 10.435, 6.225], [1.599, 4.457, 10.126], [4.892, 9.859, 11.013], [7.524, 7.031, 5.742], [6.116, 5.884, 11.903], [1.767, 1.433, 10.525], [2.306, 0.413, 6.367], [3.887, 10.474, 9.869], [7.704, 5.474, 6.079], [7.001, 9.549, 8.923], [0.225, 5.644, 5.872], [2.143, 3.384, 6.137], [7.676, 8.526, 6.303], [5.615, 3.677, 7.918], [6.231, 4.824, 5.673], [2.024, 1.841, 5.633], [5.28, 6.626, 9.535], [9.608, 2.321, 10.372], [0.423, 7.21, 5.416], [0.58, 5.734, 7.466], [1.295, 9.807, 5.701], [1.266, 4.502, 5.308], [0.193, 8.676, 6.141], [2.739, 2.561, 14.184], [6.588, 6.029, 10.412], [8.284, 1.595, 9.782], [8.12, 6.803, 10.416], [6.498, 1.547, 12.407], [5.905, 2.985, 12.904], [3.582, 7.926, 13.096], [9.012, 7.062, 20.857], [3.613, 8.69, 18.273], [7.263, 9.815, 22.631], [5.515, 8.526, 22.251], [5.019, 6.193, 16.919], [2.017, 4.542, 20.668], [3.721, 5.528, 19.017], [3.766, 2.132, 22.69], [6.454, 8.411, 17.396], [7.509, 4.808, 16.868], [4.174, 8.642, 11.765], [9.019, 3.284, 22.256], [0.264, 0.698, 21.157], [5.52, 4.534, 20.671], [0.268, 2.132, 22.684], [6.148, 5.614, 14.662], [0.204, 5.798, 19.107], [1.907, 6.107, 16.898], [9.013, 8.527, 22.25], [8.932, 4.823, 18.42], [3.76, 9.817, 22.625], [7.264, 7.375, 22.678], [7.665, 7.641, 14.983], [9.982, 7.947, 12.213], [3.248, 3.903, 13.46], [7.861, 3.147, 18.75], [7.264, 5.943, 21.151], [5.82, 7.487, 15.671], [7.264, 0.346, 18.968], [7.406, 0.882, 13.556], [5.7, 4.942, 18.28], [0.252, 0.736, 19.0], [1.868, 4.818, 18.446], [3.762, 7.377, 22.677], [3.764, 4.572, 22.623], [3.97, 1.783, 17.237], [1.938, 9.805, 18.476], [0.26, 9.818, 22.622], [3.763, 5.946, 21.151], [8.327, 5.642, 15.22], [9.36, 6.495, 16.975], [7.268, 2.13, 22.692], [3.765, 0.698, 21.163], [0.266, 4.573, 22.619], [5.12, 4.822, 13.227], [5.518, 9.785, 20.673], [2.015, 7.065, 20.853], [5.519, 3.281, 22.258], [2.017, 1.813, 20.869], [0.62, 8.602, 17.632], [5.514, 7.059, 20.861], [9.352, 1.339, 16.63], [2.012, 9.788, 20.667], [9.017, 4.538, 20.668], [2.017, 3.284, 22.253], [5.518, 1.81, 20.876], [0.476, 7.212, 16.036], [5.159, 0.216, 16.737], [9.015, 1.813, 20.872], [7.266, 0.696, 21.164], [10.446, 3.499, 17.916], [2.086, 0.554, 16.903], [7.331, 5.992, 19.101], [2.013, 8.529, 22.247], [2.401, 3.089, 17.589], [5.376, 9.721, 18.432], [0.264, 5.948, 21.146], [7.269, 4.571, 22.626], [9.008, 9.788, 20.671], [8.83, 1.504, 18.555], [0.77, 2.062, 16.716], [0.265, 7.377, 22.673], [3.508, 6.938, 17.698], [2.283, 5.052, 12.257], [4.57, 0.076, 14.865], [10.293, 5.948, 14.66], [8.727, 8.294, 18.494], [3.788, 0.667, 19.012], [9.16, 6.045, 8.694], [7.36, 2.335, 15.374], [8.605, 3.851, 14.427], [3.624, 6.327, 12.94], [8.523, 9.228, 14.469], [5.242, 3.164, 17.682], [10.398, 4.023, 13.91]]}, "structure_after_r2SCAN": {"cell_angstrom": [10.5, 10.5, 28.0], "elements": "O O Si O Si O O O O O Si Si O O O O O O O Si O O Si O O O O O Si O O O O Si O Si O Si O O Si O O O Si O O O Si O Si Si Si Si Si O O O O O O O O O Si Si Si Si O Si O Si O O O Hf O O O O O O O Hf Hf O O O O O Hf Hf O O O O O O Hf Hf O O Hf O Hf O O Hf Hf O Hf Hf O O Hf O Hf O O Hf O O O O O O Hf O Hf O O Hf O O O Hf O Hf Hf O O Hf Hf O Li Li Li O Pb O Li Pb O O Li O Li", "tags": "1110110010000111110001001100101010111010100110110100000000110000011111112122121211122221112122111121111112211221122212222121222211221112112221121111111111111", "positions_angstrom": [[0.494, 3.072, 12.035], [9.974, 4.348, 9.134], [2.325, 0.361, 9.526], [2.556, 7.418, 8.777], [1.034, 1.492, 11.989], [3.981, 8.634, 14.288], [2.048, 0.667, 7.95], [3.734, 3.728, 6.017], [1.483, 9.527, 9.93], [0.396, 8.59, 7.733], [4.088, 7.032, 8.427], [5.14, 9.681, 6.898], [4.251, 5.845, 7.34], [1.718, 8.499, 12.865], [2.152, 1.488, 13.162], [10.204, 9.119, 14.472], [0.117, 7.214, 9.83], [9.854, 5.299, 11.518], [7.866, 5.01, 7.628], [4.957, 4.532, 6.701], [5.914, 10.472, 8.1], [8.266, 0.018, 9.363], [1.022, 4.642, 8.591], [4.654, 8.32, 7.637], [6.989, 1.768, 10.87], [6.159, 9.21, 10.27], [7.579, 8.41, 7.929], [7.849, 2.363, 8.367], [0.218, 9.115, 12.954], [9.134, 9.117, 5.856], [0.151, 0.131, 12.264], [1.551, 3.405, 7.679], [7.002, 4.526, 9.892], [1.189, 8.236, 9.081], [5.134, 0.521, 12.067], [9.548, 6.864, 11.057], [0.917, 3.176, 14.784], [7.139, 3.821, 8.447], [3.462, 2.382, 15.167], [9.204, 5.132, 5.485], [10.302, 3.843, 10.718], [6.347, 9.361, 5.823], [3.873, 10.435, 6.225], [1.608, 4.61, 10.093], [4.825, 9.91, 10.951], [7.524, 7.031, 5.742], [6.063, 5.906, 11.873], [1.734, 1.473, 10.508], [2.306, 0.413, 6.367], [3.883, 10.566, 9.781], [7.704, 5.474, 6.079], [7.001, 9.549, 8.923], [0.225, 5.644, 5.872], [2.143, 3.384, 6.137], [7.676, 8.526, 6.303], [5.615, 3.677, 7.918], [6.231, 4.824, 5.673], [2.024, 1.841, 5.633], [5.272, 6.622, 9.508], [9.464, 2.364, 10.424], [0.423, 7.21, 5.416], [0.58, 5.734, 7.466], [1.295, 9.807, 5.701], [1.266, 4.502, 5.308], [0.193, 8.676, 6.141], [2.375, 2.842, 14.085], [6.553, 6.022, 10.391], [8.184, 1.602, 9.808], [8.05, 6.827, 10.31], [6.322, 1.638, 12.372], [5.671, 3.067, 12.818], [3.287, 8.057, 12.917], [8.422, 7.423, 20.732], [3.02, 9.022, 18.146], [6.673, 10.175, 22.505], [4.925, 8.886, 22.125], [4.437, 6.495, 16.724], [1.427, 4.903, 20.542], [3.159, 5.922, 18.884], [3.177, 2.493, 22.564], [5.89, 8.706, 17.266], [6.992, 5.129, 16.748], [3.985, 8.723, 11.61], [8.429, 3.644, 22.13], [-0.326, 1.059, 21.031], [4.931, 4.894, 20.545], [-0.322, 2.493, 22.558], [5.707, 5.844, 14.563], [-0.375, 6.176, 18.988], [1.398, 6.476, 16.768], [8.423, 8.887, 22.124], [8.404, 5.122, 18.288], [3.17, 10.177, 22.499], [6.674, 7.735, 22.552], [7.183, 7.945, 14.803], [9.722, 8.084, 12.088], [2.966, 4.04, 13.196], [7.54, 3.353, 18.54], [6.674, 6.304, 21.025], [5.351, 7.761, 15.532], [6.636, 0.622, 18.825], [7.258, 1.026, 13.525], [5.091, 5.346, 18.175], [-0.267, 1.113, 18.876], [1.285, 5.2, 18.31], [3.172, 7.737, 22.551], [3.174, 4.932, 22.497], [3.489, 2.167, 17.21], [1.381, 10.18, 18.333], [-0.33, 10.178, 22.496], [3.173, 6.306, 21.025], [7.859, 5.956, 15.11], [8.821, 6.85, 16.842], [6.679, 2.491, 22.566], [3.175, 1.059, 21.037], [-0.324, 4.934, 22.493], [4.856, 4.938, 13.112], [4.928, 10.145, 20.547], [1.425, 7.425, 20.727], [4.929, 3.641, 22.132], [1.427, 2.173, 20.743], [0.052, 8.991, 17.485], [4.924, 7.419, 20.735], [8.909, 1.679, 16.498], [1.422, 10.149, 20.541], [8.427, 4.898, 20.542], [1.428, 3.645, 22.128], [4.928, 2.17, 20.75], [-0.033, 7.561, 15.943], [4.582, 0.536, 16.646], [8.425, 2.173, 20.746], [6.676, 1.056, 21.038], [10.019, 4.103, 17.505], [1.578, 0.937, 16.762], [6.765, 6.314, 18.961], [1.424, 8.889, 22.121], [1.898, 3.422, 17.566], [4.797, 10.021, 18.314], [-0.326, 6.308, 21.02], [6.679, 4.931, 22.5], [8.419, 10.148, 20.545], [8.291, 1.626, 18.41], [0.301, 2.486, 16.558], [-0.325, 7.738, 22.547], [2.956, 7.292, 17.53], [2.133, 5.176, 11.948], [3.84, 0.398, 14.877], [9.814, 6.294, 14.54], [8.114, 8.531, 18.347], [3.228, 1.001, 18.908], [9.179, 6.042, 8.666], [6.966, 2.651, 15.316], [8.202, 4.145, 14.337], [3.415, 6.465, 12.732], [7.977, 9.731, 14.204], [4.78, 3.514, 17.68], [10.007, 4.462, 13.885]]}, "run_times": ["melt and quench of 2 cells with the learned potential PET-MAD, 64 runs (157 atoms): 3,296 to 5,521 s each on 4 vCPUs (AMD EPYC, Intel Xeon).", "r²SCAN relaxation, 126 runs (157 atoms): 100 to 691 s each on 16 vCPUs (AMD EPYC, Intel Xeon).", "HSE06 single point, 4 runs (157 atoms): 333 to 671 s each on 16 vCPUs (AMD EPYC, Intel Xeon)."]}